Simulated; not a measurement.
{"subject": "A step of wet etching: the In–N bond of [In(OH)₃–NH₂]⁻, attacked in water by F⁻, with 3 further water molecules", "context": "The cluster is a free molecule that stands for one site of InN in an alkali, with no lattice to hold it. A metal starts with at most four neighbours here, fewer than it has in many solids, and so may react far more easily than its film. Its levels include its uptake of water, which is taken to be fast, so they aren't like for like with a nonmetal's. It can take up only the case's own few waters, which it shares with any second metal, so it may still have too few. The etchant is met in ammonium fluoride and buffered HF. Clusters and etchants are crossed systematically, so this needn't be a workable etch, and one step's rate isn't a film's etch rate.", "cluster_smiles": "[OH][In-:1]([OH])([OH])[NH2:2]", "etchant_smiles": "[F-:3]", "numbered_atoms": "1 is the centre, 2 leaves it, and 3 or an atom like it attacks. Protons on N, O, S and halogens are free to move, so the names are of the starting forms.", "total_charge": -2, "method": {"search": "A learned potential (OrbMol-v2), with a correction for the solvent that we fitted to DFT, searched at random for the complexes, intermediates and saddles, with protons passing directly or by way of the other molecules. It kept only paths on which the named etchant breaks the named bond, though a water may bind the centre too, and which leave the cluster's other bonds whole. So an attack by another of the molecules, on another bond or on a capping group may be faster. Most of that search ran on a quicker network that we taught to copy the potential, which then refined the lowest. A second search tried more of the waters on each metal, and other ways of sharing them and their protons, at the minima and saddles of the likelier paths, and a third did so again at those that then seemed to decide the barrier. DFT converged those that seemed clearly lower, and ωB97M-V chose among them. B3LYP-D4 binds each of a metal's ligands about 10 kJ/mol more weakly than ωB97M-V. That, and its liking for H₃O⁺, were then allowed for in choosing those forms, the paths and the side wells. All structures are closed shells, so no path by way of radicals, or of the solid's own electrons and holes, was searched.", "structures_and_vibrations": "B3LYP-D4 in PySCF, in a C-PCM continuum of water with SMD's radii (but at least 2 Å for metals), then converged the lowest candidates, followed each saddle downhill to both its ends by relaxations in short steps, and gave the vibrations, by differences of its forces. Its basis is def2-SVP on H to F, and def2-TZVP on heavier atoms without the main groups' f functions, with diffuse functions on N, chalcogens and halogens. Every structure, vibration and energy here is from DFT or beyond. ", "energies": "Final energies are single points by PySCF, in the def2-TZVPD basis with density fitting, in SMD's continuum of water at 25 °C, with SMD18's radii for Br and I and at least 2 Å for each metal. Elements past Kr have def2's scalar-relativistic core potentials, and there is no other relativity, no spin–orbit coupling and no counterpoise correction. The second continuum is C-PCM, with 1.2 times the van der Waals radii (1.32 Å for H, and at least 2.4 Å for metals) and no surface tensions. The values in a vacuum are on the same structures. There most ions with two or more negative charges don't bind their last electrons, which only the basis holds in. CCSD(T) is a composite estimate of its basis limit in a vacuum, with ωB97M-V's solvation energy added: Hartree–Fock in quadruple zeta, MP2's correlation extrapolated from triple and quadruple zeta (both by PySCF), and Psi4's DLPNO-CCSD(T) less its local MP2 in triple zeta, with its normal cut-offs, but for a tight one on pairs and looser ones on triples. The bases are jun-cc-pV(n+d)Z for H, B to F and Al to Cl, cc-pwCVnZ for the d block, and aug-cc-pwCVnZ less its highest diffuse shell for the heavier p block, with core potentials from Cu on. The d block's outer cores and the heavier p block's d shells are correlated, and other cores are frozen. On 14 small reactions of ours, the local approximation was 0.014 eV (0.6% of their mean size) from canonical CCSD(T) on average, and at most 0.04 eV (3%), and bound every complex a little too weakly.", "charges_and_bond_orders": "Charges, Wiberg's bond orders (both in intrinsic atomic orbitals) and frontier levels are ωB97M-V's in SMD. Atoms are numbered by their lines in that point's own structure, and angles are in degrees.", "free_energies": "A free energy adds to each method's energy the zero-point and thermal terms of a rigid rotor and harmonic oscillator, with Grimme's free-rotor entropy for soft modes, at 1 mol/L. Each state is the lowest arrangement that was found for it, with no symmetry number or entropy of conformers, so values are for one bond. Changes of conformer and of hydrogen bonds, the moves of protons away from an intermediate's centre or within the reactants' and products' complexes, and a metal's uptake of water are all taken to be fast.", "barriers_and_rates": "The barrier is the largest rise in free energy along the path, from the separate reactants, their complex, or any intermediate that is reached before that rise's top. B3LYP-D4, with estimated thermal terms, judges which minima off the path are so reached. But where such a minimum seemed deep enough to raise the barrier, and its way in lay within about 30 kJ/mol of that top, ωB97M-V at 25 °C settles it for all methods. Every method's barrier is along the path that is lowest by ωB97M-V, which needn't be its own lowest. Rates are Eyring's, with no tunnelling or recrossing. The continuum is that of pure water at 25 °C at every temperature, which is a rough stand-in for a hot or concentrated bath, and its own entropy is counted in the energy. Bringing molecules together costs a gas's entropy here, so a barrier from the separate reactants probably grows too fast with temperature, by roughly 15 kJ/mol in 100 K, and these rates give no reliable activation energy."}, "known_errors": "These calculations missed their check against measurements, in every method. On 31 measured rates of molecules in water, ωB97M-V's barriers are 13 kJ/mol (17%) off on average, which is over a hundredfold in rate. It orders 49 of 53 clearly different pairs of molecules' rates rightly, but its differences are about as far off as the measured ones are large. Against 19 etch rates of Si, Ge and their compounds, each taken as one site's barrier, it's 27 kJ/mol (30%) off, and orders only 16 of 21 clear pairs rightly, so it doesn't predict selectivities. Its 22 activation energies are 30 kJ/mol (51%) too low on average. No molecule tested an oxidation, fluoride's attack on Si, or any bond of Si or Ge but Si–O, and nothing tested HfO₂, ZrO₂, a low-k film or any III–V compound but AlN. For metals, ωB97M-V's barriers are 15 kJ/mol (29%) too low on average for eight exchanges on dissolved Al and Ga. Against nine etch rates of metals' oxides they are 44 (54%) too low, and order only 8 of 14 clear pairs rightly. In our own tests, three new searches in place of the one, with an earlier and less thorough way of following them up, moved 102 barriers by 4 kJ/mol (6%) on average, 13 of them by over 10, and by at most 26. Converging and vibrating the structures again in a triple-zeta basis on every atom moved 21 smaller cases' barriers by 1.2 kJ/mol (1.4%) on average, and by at most 4. The forces leave out the grid's response. Adding it, on a finer grid, moved 34 structures' free energies by 0.3 kJ/mol on average (0.4% of a typical barrier), and by at most 3.", "separate_reactants": {"about": "The zero of every level is the cluster alone at 1 mol/L, and the etchant together with its waters at 1 mol/L, each in the continuum. Its metal has taken up no more water there, so the other levels include any that it then binds.", "cluster": {"centre": "In2", "centre's_charge": 1.53, "centre's_neighbours": [{"atoms": "In2–N1", "group": "NH₂, which leaves", "length_ang": 2.097, "bond_order": 0.7, "charge": -1.1, "hydrogen_bonds_accepted": 0}, {"atoms": "In2–O3", "group": "OH", "length_ang": 2.102, "bond_order": 0.52, "charge": -1.04, "hydrogen_bonds_accepted": 0, "angle_from_the_leaving_atom": 115}, {"atoms": "In2–O4", "group": "OH", "length_ang": 2.102, "bond_order": 0.51, "charge": -1.04, "hydrogen_bonds_accepted": 0, "angle_from_the_leaving_atom": 117}, {"atoms": "In2–O5", "group": "OH", "length_ang": 2.102, "bond_order": 0.52, "charge": -1.04, "hydrogen_bonds_accepted": 0, "angle_from_the_leaving_atom": 108}], "highest_filled_eV": -9.158, "lowest_empty_eV": 0.344}, "etchant_with_its_waters": {"molecules": "F⁻ + 3 H₂O", "highest_filled_eV": -11.043, "imaginary_modes_counted_as_real_per_cm": ["44i"]}}, "mechanism": "binding first: the metal takes a new group, beside its waters or in place of one, and the bond breaks afterwards", "lowest_path_found": [{"point": "the reactants' complex", "molecules": "InH₇NO₄⁻ + F⁻ + 2 H₂O", "free_energy_at_25_C_kJ_per_mol": {"ωB97M-V": -17.1, "PBE0-D3(BJ)": -15.5, "r²SCAN-D4": -29.3, "LC-ωPBE-D3(BJ)": -14.2, "CCSD(T)": -11.4, "ωB97M-V in C-PCM": -16.6}, "energy_without_thermal_terms_by_ωB97M-V_kJ_per_mol": -101.2, "centre": "In2", "centre's_charge": 1.53, "centre's_neighbours": [{"atoms": "In2–N5", "group": "NH₃, which leaves", "length_ang": 2.308, "bond_order": 0.32, "charge": -0.82, "hydrogen_bonds_accepted": 0}, {"atoms": "In2–O1", "group": "OH", "length_ang": 2.116, "bond_order": 0.51, "charge": -1.04, "hydrogen_bonds_accepted": 0, "angle_from_the_leaving_atom": 86}, {"atoms": "In2–O3", "group": "OH", "length_ang": 2.124, "bond_order": 0.47, "charge": -0.98, "hydrogen_bonds_accepted": 1, "angle_from_the_leaving_atom": 87}, {"atoms": "In2–O4", "group": "OH", "length_ang": 2.123, "bond_order": 0.47, "charge": -0.98, "hydrogen_bonds_accepted": 1, "angle_from_the_leaving_atom": 86}, {"atoms": "In2–O8", "group": "OH", "length_ang": 2.153, "bond_order": 0.48, "charge": -1.05, "hydrogen_bonds_accepted": 0, "angle_from_the_leaving_atom": 176}]}, {"point": "saddle 1", "what": "Between the two ends of its descents, In2–F6 forms.", "unstable_mode_per_cm": "90i", "that_mode_mostly_changes": ["In2–F6"], "free_energy_at_25_C_kJ_per_mol": {"ωB97M-V": -1.6, "PBE0-D3(BJ)": 6.5, "r²SCAN-D4": -14.6, "LC-ωPBE-D3(BJ)": 5.1, "CCSD(T)": 7.7, "ωB97M-V in C-PCM": 4.8}, "energy_without_thermal_terms_by_ωB97M-V_kJ_per_mol": -89.1, "centre": "In2", "centre's_charge": 1.5, "centre's_neighbours": [{"atoms": "In2–N5", "group": "NH₃, which leaves", "length_ang": 2.29, "bond_order": 0.31, "charge": -0.82, "hydrogen_bonds_accepted": 0}, {"atoms": "In2–O1", "group": "OH", "length_ang": 2.154, "bond_order": 0.45, "charge": -0.98, "hydrogen_bonds_accepted": 1, "angle_from_the_leaving_atom": 155}, {"atoms": "In2–O3", "group": "OH", "length_ang": 2.153, "bond_order": 0.45, "charge": -0.98, "hydrogen_bonds_accepted": 1, "angle_from_the_leaving_atom": 85}, {"atoms": "In2–O4", "group": "OH", "length_ang": 2.133, "bond_order": 0.49, "charge": -1.05, "hydrogen_bonds_accepted": 0, "angle_from_the_leaving_atom": 86}, {"atoms": "In2–F6", "group": "F", "length_ang": 2.854, "bond_order": 0.1, "charge": -0.73, "hydrogen_bonds_accepted": 2, "angle_from_the_leaving_atom": 65}, {"atoms": "In2–O8", "group": "OH", "length_ang": 2.135, "bond_order": 0.48, "charge": -1.05, "hydrogen_bonds_accepted": 0, "angle_from_the_leaving_atom": 100}]}, {"point": "intermediate 1", "what": "an intermediate with the bond whole, and a new group other than water on the metal", "molecules": "InH₇NO₄F²⁻ + 2 H₂O", "free_energy_at_25_C_kJ_per_mol": {"ωB97M-V": -23.3, "PBE0-D3(BJ)": -9.5, "r²SCAN-D4": -35.5, "LC-ωPBE-D3(BJ)": -13.1, "CCSD(T)": -13.7, "ωB97M-V in C-PCM": -13.5}, "energy_without_thermal_terms_by_ωB97M-V_kJ_per_mol": -105.3, "centre": "In2", "centre's_charge": 1.5, "centre's_neighbours": [{"atoms": "In2–N5", "group": "NH₃, which leaves", "length_ang": 2.329, "bond_order": 0.29, "charge": -0.81, "hydrogen_bonds_accepted": 0}, {"atoms": "In2–O1", "group": "OH", "length_ang": 2.152, "bond_order": 0.47, "charge": -1.06, "hydrogen_bonds_accepted": 0, "angle_from_the_leaving_atom": 168}, {"atoms": "In2–O3", "group": "OH", "length_ang": 2.185, "bond_order": 0.41, "charge": -1.0, "hydrogen_bonds_accepted": 1, "angle_from_the_leaving_atom": 85}, {"atoms": "In2–O4", "group": "OH", "length_ang": 2.19, "bond_order": 0.41, "charge": -1.0, "hydrogen_bonds_accepted": 1, "angle_from_the_leaving_atom": 85}, {"atoms": "In2–F6", "group": "F", "length_ang": 2.24, "bond_order": 0.28, "charge": -0.7, "hydrogen_bonds_accepted": 2, "angle_from_the_leaving_atom": 82}, {"atoms": "In2–O8", "group": "OH", "length_ang": 2.171, "bond_order": 0.45, "charge": -1.07, "hydrogen_bonds_accepted": 0, "angle_from_the_leaving_atom": 94}]}, {"point": "saddle 2", "what": "Between the two ends of its descents, In2–N5 breaks.", "unstable_mode_per_cm": "123i", "that_mode_mostly_changes": ["In2–N5"], "free_energy_at_25_C_kJ_per_mol": {"ωB97M-V": 3.4, "PBE0-D3(BJ)": 16.1, "r²SCAN-D4": -8.3, "LC-ωPBE-D3(BJ)": 14.2, "CCSD(T)": 12.0, "ωB97M-V in C-PCM": 5.5}, "energy_without_thermal_terms_by_ωB97M-V_kJ_per_mol": -77.7, "centre": "In2", "centre's_charge": 1.5, "centre's_neighbours": [{"atoms": "In2–N5", "group": "NH₃, which leaves", "length_ang": 2.835, "bond_order": 0.13, "charge": -0.84, "hydrogen_bonds_accepted": 1}, {"atoms": "In2–O1", "group": "OH", "length_ang": 2.171, "bond_order": 0.42, "charge": -0.98, "hydrogen_bonds_accepted": 1, "angle_from_the_leaving_atom": 98}, {"atoms": "In2–O3", "group": "OH", "length_ang": 2.118, "bond_order": 0.5, "charge": -1.04, "hydrogen_bonds_accepted": 0, "angle_from_the_leaving_atom": 80}, {"atoms": "In2–O4", "group": "OH", "length_ang": 2.157, "bond_order": 0.44, "charge": -1.0, "hydrogen_bonds_accepted": 1, "angle_from_the_leaving_atom": 163}, {"atoms": "In2–F6", "group": "F", "length_ang": 2.196, "bond_order": 0.3, "charge": -0.72, "hydrogen_bonds_accepted": 2, "angle_from_the_leaving_atom": 69}, {"atoms": "In2–O8", "group": "OH", "length_ang": 2.117, "bond_order": 0.5, "charge": -1.04, "hydrogen_bonds_accepted": 0, "angle_from_the_leaving_atom": 82}]}, {"point": "the products' complex", "molecules": "InH₄O₄F²⁻ + NH₃ + 2 H₂O", "free_energy_at_25_C_kJ_per_mol": {"ωB97M-V": -9.9, "PBE0-D3(BJ)": -4.5, "r²SCAN-D4": -22.4, "LC-ωPBE-D3(BJ)": -2.8, "CCSD(T)": -4.2, "ωB97M-V in C-PCM": -11.3}, "energy_without_thermal_terms_by_ωB97M-V_kJ_per_mol": -90.1, "centre": "In2", "centre's_charge": 1.53, "centre's_neighbours": [{"atoms": "In2–N5", "group": "NH₃, which leaves", "length_ang": 3.978, "bond_order": 0, "charge": -0.85, "hydrogen_bonds_accepted": 1}, {"atoms": "In2–O1", "group": "OH", "length_ang": 2.109, "bond_order": 0.52, "charge": -1.04, "hydrogen_bonds_accepted": 0}, {"atoms": "In2–O3", "group": "OH", "length_ang": 2.108, "bond_order": 0.49, "charge": -1.01, "hydrogen_bonds_accepted": 1}, {"atoms": "In2–O4", "group": "OH", "length_ang": 2.148, "bond_order": 0.47, "charge": -1.06, "hydrogen_bonds_accepted": 0}, {"atoms": "In2–F6", "group": "F", "length_ang": 2.187, "bond_order": 0.32, "charge": -0.72, "hydrogen_bonds_accepted": 1}, {"atoms": "In2–O8", "group": "OH", "length_ang": 2.126, "bond_order": 0.46, "charge": -0.98, "hydrogen_bonds_accepted": 1}]}], "barrier": {"at_25_C_kJ_per_mol": {"ωB97M-V": 26.7, "PBE0-D3(BJ)": 31.6, "r²SCAN-D4": 27.2, "LC-ωPBE-D3(BJ)": 28.4, "CCSD(T)": 25.7, "ωB97M-V in C-PCM": 22.1}, "range_over_the_methods_kJ_per_mol": 9.5, "that_range_as_percent_of_ωB97M-V's_barrier": 36, "by_ωB97M-V_it_runs": "from intermediate 1 to saddle 2", "its_parts_by_ωB97M-V_kJ_per_mol": {"energy_in_a_vacuum": 11.7, "the_continuum": 15.9, "zero_point_energy": -2.0, "thermal_enthalpy": -1.2, "minus_T_times_entropy": 2.3}, "the_same_rise_by_the_structures'_B3LYP-D4_kJ_per_mol": 29.2}, "rates": [{"celsius": 25, "barrier_by_ωB97M-V_kJ_per_mol": 26.7, "log10_of_the_rate_per_second_with_1_mol_per_L_of_etchant": {"ωB97M-V": 8.1, "PBE0-D3(BJ)": 7.3, "r²SCAN-D4": 8.0, "LC-ωPBE-D3(BJ)": 7.8, "CCSD(T)": 8.3, "ωB97M-V in C-PCM": 8.9}}, {"celsius": 80, "barrier_by_ωB97M-V_kJ_per_mol": 27.0, "log10_of_the_rate_per_second_with_1_mol_per_L_of_etchant": {"ωB97M-V": 8.9, "PBE0-D3(BJ)": 8.2, "r²SCAN-D4": 8.8, "LC-ωPBE-D3(BJ)": 8.7, "CCSD(T)": 9.0, "ωB97M-V in C-PCM": 9.6}}], "net_reaction": {"about": "That bond's reaction with the neutral reagent, between separate molecules in the continuum with no explicit water, each at 1 mol/L but for water, which is pure. Against eight measured equilibria, ωB97M-V's net reactions are 28 kJ/mol (109%) too favourable for the four in which HF replaces a borate's OH, and 6 (47%) off on average for the rest. Against the NBS tables (Wagman et al., J. Phys. Chem. Ref. Data 11, Suppl. 2, 1982), ωB97M-V in SMD hydrates a lone HF 14 kJ/mol (43%) too weakly, and a water 4 kJ/mol (16%) too strongly, which by itself makes the side with HF too high.", "smiles": "F + [NH2][In-]([OH])([OH])[OH] >> N + [OH][In-]([OH])([OH])[F]", "free_energy_at_25_C_kJ_per_mol": {"ωB97M-V": -96.4, "PBE0-D3(BJ)": -94.2, "r²SCAN-D4": -100.1, "LC-ωPBE-D3(BJ)": -100.5, "CCSD(T)": -92.7, "ωB97M-V in C-PCM": -98.5}, "energy_without_thermal_terms_by_ωB97M-V_kJ_per_mol": -98.2}, "starts_in_the_search": 9572, "doubts": ["With a charge of -2, the continuum's errors are likely to be much larger than usual."], "series": ["[M(OH)₃–NH₂]⁻, in which what changes is the element M", "[In(OH)₃–NH₂]⁻ with each etchant"], "structures_ang": {"the separate cluster": ["N 1.996 -0.045 0.452", "In -0.051 -0.020 -0.004", "O -0.496 0.530 -1.984", "O -1.079 -1.846 0.162", "O -0.981 1.367 1.271", "H 2.135 -0.275 1.440", "H 2.468 -0.786 -0.073", "H -0.075 1.379 -2.183", "H -1.994 -1.724 -0.134", "H -1.923 1.421 1.052"], "the reactants' complex": ["O -2.195 -0.847 -2.080", "In -0.993 0.325 -0.792", "O -1.432 0.175 1.280", "O 0.770 1.218 -1.568", "N 0.292 -1.574 -0.515", "F 2.408 -1.216 1.310", "O 0.446 -0.771 2.987", "O -2.059 2.175 -1.071", "O 2.763 1.162 0.280", "H -2.882 -0.278 -2.456", "H -1.863 0.993 1.570", "H 0.569 2.131 -1.820", "H 1.088 -1.451 0.140", "H -0.278 -2.346 -0.162", "H -0.253 -0.403 2.383", "H 2.654 0.261 0.687", "H -2.965 2.066 -0.747", "H 1.216 -0.948 2.383", "H 0.676 -1.880 -1.412", "H 2.037 1.212 -0.397"], "saddle 1": ["O -0.378 2.180 -0.518", "In 0.244 0.153 -0.896", "O 1.952 0.323 0.403", "O -1.651 -0.286 -1.770", "N 0.387 -2.093 -0.475", "F -1.210 -0.732 1.395", "O 1.017 -0.632 2.739", "O 1.406 0.270 -2.683", "O -2.218 1.667 1.401", "H 0.364 2.663 -0.122", "H 2.186 1.259 0.484", "H -2.122 0.548 -1.911", "H -0.228 -2.181 0.342", "H 0.031 -2.694 -1.221", "H 0.104 -0.716 2.353", "H -1.916 0.722 1.485", "H 0.807 0.235 -3.443", "H 1.495 -0.256 1.951", "H 1.319 -2.424 -0.218", "H -1.589 1.994 0.704"], "intermediate 1": ["O -0.362 2.661 -0.220", "In 0.241 0.606 -0.436", "O 2.006 0.769 0.842", "O -1.451 0.041 -1.704", "N 0.614 -1.688 -0.280", "F -1.009 0.203 1.379", "O -2.854 -1.277 0.145", "O 1.531 0.852 -2.165", "O 1.018 -0.475 2.983", "H 0.095 3.168 -0.907", "H 2.171 1.708 1.010", "H -1.903 0.852 -1.979", "H 1.018 -1.929 0.627", "H -0.264 -2.206 -0.367", "H -2.453 -0.850 -0.666", "H 1.548 -0.014 2.272", "H 0.974 0.814 -2.956", "H -2.292 -0.846 0.827", "H 1.249 -2.039 -1.001", "H 0.122 -0.351 2.597"], "saddle 2": ["O -2.193 -0.480 0.598", "In -0.164 -0.495 -0.173", "O -0.753 0.694 -1.824", "O -0.216 -2.393 -1.197", "N 0.640 2.057 0.764", "F 1.914 -0.060 -0.732", "O -1.921 1.490 2.332", "O 0.596 -1.110 1.704", "O 2.096 -2.027 -2.534", "H -2.792 -0.229 -0.120", "H 0.045 0.925 -2.322", "H -0.135 -3.102 -0.541", "H 1.445 1.691 0.245", "H 0.301 2.873 0.251", "H -1.058 1.765 1.971", "H 1.229 -2.326 -2.143", "H -0.148 -1.163 2.321", "H -2.143 0.731 1.712", "H 1.003 2.395 1.659", "H 2.255 -1.236 -1.969"], "the products' complex": ["O 2.586 2.340 1.166", "In 1.129 0.908 0.642", "O -0.833 1.038 1.403", "O 1.609 -0.421 2.259", "N -1.821 -1.760 0.720", "F 0.471 2.244 -0.960", "O -0.628 -1.528 -1.778", "O 1.683 -0.441 -0.904", "O -1.464 1.088 -2.348", "H 2.543 3.062 0.522", "H -1.352 1.577 0.789", "H 2.546 -0.658 2.207", "H -1.406 -2.445 1.354", "H -1.566 -0.824 1.069", "H 0.256 -1.166 -1.489", "H -1.247 0.138 -2.204", "H 2.185 -1.164 -0.498", "H -1.103 -1.690 -0.912", "H -2.835 -1.856 0.805", "H -0.754 1.561 -1.845"]}, "run_times": ["search by a learned potential (OrbMol-v2) plus a model of solvation, 5 runs (10 to 20 atoms): 97 to 939 s each on 16 vCPUs (AMD EPYC, Intel Xeon).", "convergence of saddles, with the descents to their ends, by B3LYP-D4 in C-PCM water, in PySCF, 2 runs (20 atoms): 418 to 445 s each on 8 vCPUs (Intel Xeon).", "relaxation of the lowest candidates by B3LYP-D4 in C-PCM water, in PySCF, 3 runs (20 atoms): 242 to 323 s each on 8 vCPUs (AMD EPYC, Intel Xeon).", "vibrations by B3LYP-D4 in C-PCM water, in PySCF, 5 runs (20 atoms): 259 to 461 s each on 16 vCPUs (AMD EPYC, Intel Xeon).", "def2-TZVPD single points in PySCF, in four functionals in SMD water, and in ωB97M-V also in C-PCM and a vacuum, 10 runs (2 to 20 atoms): 11 to 534 s each on 4 vCPUs (AMD EPYC, Intel Xeon).", "search by a learned potential (OrbMol-v2) plus a model of solvation, 4 runs (2 to 10 atoms): 11 to 304 s each on 4 vCPUs (AMD EPYC, Intel Xeon).", "relaxation of the lowest candidates by B3LYP-D4 in C-PCM water, in PySCF, 5 runs (2 to 10 atoms): 12 to 167 s each on 4 vCPUs (AMD EPYC, Intel Xeon).", "vibrations by B3LYP-D4 in C-PCM water, in PySCF, 5 runs (2 to 10 atoms): 7 to 152 s each on 4 vCPUs (AMD EPYC, Intel Xeon)."]}